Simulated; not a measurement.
{"formula": "TaH2", "space_group": "Fm-3m", "property": "surface energy and work function", "of": {"face": "(1 0 0)", "terminations": ["2 H, with Ta at 1.13 Å beneath it as cut", "Ta, with 2 H at 1.13 Å beneath it as cut"]}, "method": {"name": "r²SCAN on a slab", "program": "dft", "known_error": "In our r²SCAN tests, work functions were 0.2 eV too low on average and up to 0.7 (37 faces of 16 crystals), and five elements' mean surface energies within 21% of measurement; compounds' are untested."}, "notes": ["The surface stress is rough: in our test on one face of a metal, it went from 0.8 to 1.9 N/m with the mesh and the thickness.", "The cut breaks 39.3 Ta–H (1.95 Å) and 39.3 Ta–Ta (3.19 Å) bonds per nm², for the two new faces together.", "The slab's two sides differ, so its energy and stress are their means, and any pair of numbers is in the order of the terminations.", "The slab is bare and stoichiometric. A learned potential (PET-OMat) chose its cut and starting positions, from which r²SCAN relaxed it, with its middle held. A reconstruction may have been missed, and no other thickness was tried.", "The values leave out spin–orbit coupling.", "The remaining notes are on the crystal's structure and ground state.", "A real form can lie above another if it is made at high pressure or temperature. DFT can also misrank two forms, as r²SCAN puts rutile above anatase, and hcp Co above bcc."], "caution": "The crystal's structure or ground state is in some doubt; see the notes after the results.", "values": {"mean_surface_energy_J_per_m2": 2.1, "work_function_eV": [4.93, 4.63], "mean_tensile_surface_stress_averaged_over_directions_N_per_m": 1.9, "outer_atoms_move_out_from_slab_middle_A": [{"H": -0.13}, {"Ta": -0.09}]}, "structure": {"cell": {"a": 4.511}, "sites": [["Ta", "4a", 0, 0, 0], ["H", "8c", 0.25, 0.25, 0.25]], "relaxed_in": "r²SCAN", "starting_structure": "a calculated one from the Materials Project", "slab": {"atoms": 42, "thickness_A": 15.8, "surface_cell": {"a": 3.19, "b": 6.38, "gamma": 90.0}}}, "ground_state": {"method": "r²SCAN", "program": "dft", "energy_above_hull_meV_per_atom": 45, "magnetic_order": "none"}, "notes_on_the_results": {"notes": ["Relaxing doubles the face's cell.", "The remaining notes are on the crystal's structure and ground state.", "Another structure of this formula, one from OQMD in space group P6_3mc, lies 35 meV per atom below the crystal."]}, "run_times": {"this_property": ["The learned potential PET-OMat, first guess at the structure, which DFT may not use (3 atoms): 7 s on 4 vCPUs (AMD EPYC).", "The learned potential PET-OMat, screening and relaxations of candidate slabs, 3 runs (at most 112 atoms): from 45 s (1 face) to 2.1 min (7 faces) on 16 vCPUs, summing to 3.6 min.", "r²SCAN relaxation in a fixed cell, 4 runs (cell with vacuum): from 8 s (18 atoms, 144 k-points, 6 steps) to 60 s (60 atoms, 48 k-points, 6 steps) on 16 vCPUs (AMD EPYC), summing to 2.3 min.", "r²SCAN single point, 4 runs: from 16 s (18 atoms, 289 k-points, cell with vacuum) to 49 s (6 atoms, 4,437 k-points) on 4 vCPUs (AMD EPYC), summing to 2.1 min.", "r²SCAN single point, 4 runs: from 15 s (6 atoms, 4,182 k-points) to 45 s (42 atoms, 153 k-points, cell with vacuum) on 16 vCPUs (AMD EPYC), summing to 2.0 min.", "Together these used 2.3 vCPU-hours.", "These runs were for 4 cuts of its faces together."]}}